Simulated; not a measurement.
{"material": "amorphous SiO₂/largely crystalline HfO₂ with an oxide layer of 75% P and 25% Pr", "family": "dipole layers between amorphous silica and largely crystalline hafnia", "design": {"dopant": "P", "codopant": "Pr", "share": 25}, "added_cations_1e14_per_cm2": {"P": 5.44, "Pr": 1.81}, "method": "Learned potentials made this structure. NEP89 quenched the two films, and PET-MAD relaxed them, and then, with every mass set to 25 u, melted the middle of the stack at 5000 K, held it at 3200 K for 4.5 ps, cooled it to 1400 K in 9 ps and then to 100 K, and relaxed it. r²SCAN in our DFT code at 500 eV (PAW, Γ point, dipole correction) then relaxed it for up to 12 steps, towards 0.12 eV/Å. Atoms tagged 0 stayed where the potentials put them, and those tagged 2 moved as one body. The undoped stacks' and crystalline oxides' values were calculated beforehand in our DFT code, with the same PAW files. A threshold shift is the vacuum step of a blank, which is the same stack with a layer of HfO₂, less this stack's. The learned potential is poor for open 4f shells, so it melted La in place of Pr, and only the DFT relaxation tells the two apart. There Pr is trivalent, with its 4f electrons held in the core, so their levels are left out of the gap. In trials with P alone, no chain of bonds joined the silica to the hafnia in 3 of 16 cells. The shift of such a cell is that of two separate faces with the oxide between them, and not of a bonded gate stack.", "check_against_measurements": "This method missed its check: for six elements, differences between mean shifts were 0.32 V off, where 0.25 was allowed and predicting no change gives 0.44. That supports a large change's direction, and not its size. The other quantities are unchecked. No measured shift was compared for P. No measured shift was compared for Pr.", "limits": "There is no silicon channel, gate metal or fixed charge, and the layer was put at the interface by hand. The potentials have no explicit long-range electrostatics. PET-MAD's energies favour large dipoles more than r²SCAN's do, so it probably exaggerates differences between layers. The slab's free faces can set its gap. The melt's height is fixed by an assumed volume for each oxide, which the added thickness mostly repeats.", "note": "This is one small glass. Its step scatters from glass to glass by 0.6 to 1.2 V, depending on the layer, so only the mean of many is a prediction. A state's shares are as our DFT code divides it among the atoms, and another division would give other shares.", "caution": "Some of these results are doubtful; see the notes after them.", "zero_of_the_shifts": "The blank only adds HfO₂ to HfO₂, which should shift nothing, yet its vacuum step lies 0.26 ± 0.05 V from that of the stack with no layer, for an unknown cause. So the zero of these shifts is unsure by about that much, and those from the blank were mostly more negative than the measured ones.", "threshold_shift_of_all_cells_V": {"mean": -0.481, "standard_error": 0.098, "cells": 127, "mean_from_the_stack_with_no_layer": -0.208}, "r2SCAN": {"vacuum_step_hafnia_less_silica_eV": -1.491, "slab_gap_eV": 4.208, "highest_filled_state_shares": {"Si": 0.0, "O": 0.95, "Hf": 0.01, "P": 0.03, "Pr": 0.01}, "lowest_empty_state_shares": {"Si": 0.0, "O": 0.4, "Hf": 0.6, "P": 0.0, "Pr": 0.0}, "threshold_shift_V": -0.601, "largest_force_left_eV_per_angstrom": 1.194, "dopants": {"P": {"effective_coordination_number": 3.91, "oxygen_bond_angstrom": 1.54, "share_of_its_oxygens_on_Si": 0.09, "share_of_its_oxygens_on_Hf": 0.52}, "Pr": {"effective_coordination_number": 6.12, "oxygen_bond_angstrom": 2.446, "share_of_its_oxygens_on_Si": 0.0, "share_of_its_oxygens_on_Hf": 0.43}}, "Si_O_Si_bridges": 47, "oxygens_on_one_Si": 2, "O_O_bonds": 0}, "structure_from_the_learned_potentials": {"cell_angstrom": [10.5, 10.5, 30.0], "elements": "Si O Si Si Si O O O O Si O O Si O O O O O Si O O Si O O Si Si O Si O Si O O O O Si O O Si O Si O O O Si Si O Si Si Si O Si O O O Si O O O O O O O O Si O O O O O Si O O O Hf Hf Hf Hf Hf Hf O Hf O Hf O O O O O Hf Hf O O O O Hf O O O Hf O O O O O Hf O O O O Hf Hf Hf Hf O O O O O O O O Hf O Hf O O O Hf O O O O Hf O O O O Hf O Hf O O Hf O O P O O O O O O P Pr O P O O P O O Pr O O P O O P O O", "tags": "11110110001110111110001100100110001001000111100100111100011001000011011112122121111121212221122221111212121121221211221111211221112211222222122211111111111111111111111111", "positions_angstrom": [[8.887, 8.776, 11.824], [8.606, 10.354, 11.922], [6.197, 7.608, 11.699], [2.253, 7.172, 9.384], [8.864, 7.868, 6.302], [10.265, 1.944, 11.715], [1.505, 5.934, 10.131], [5.533, 2.681, 6.64], [7.373, 4.471, 6.0], [2.384, 2.802, 8.855], [2.436, 9.25, 12.777], [9.318, 3.924, 10.264], [4.975, 4.904, 11.618], [10.433, 10.126, 8.531], [3.969, 10.097, 10.424], [8.724, 1.221, 9.707], [9.027, 8.253, 10.277], [3.404, 1.891, 9.667], [7.91, 7.484, 9.364], [9.747, 3.645, 5.351], [7.304, 3.575, 8.444], [9.928, 2.061, 5.731], [5.915, 6.085, 12.173], [10.278, 8.55, 12.589], [4.35, 5.27, 8.76], [6.373, 3.944, 7.15], [2.482, 8.157, 10.607], [0.784, 9.171, 7.519], [3.167, 4.187, 8.641], [1.85, 5.532, 11.689], [0.889, 4.275, 11.983], [6.188, 0.344, 5.621], [8.029, 0.079, 7.466], [1.421, 7.861, 8.204], [0.147, 3.308, 10.939], [2.064, 2.247, 7.392], [4.922, 0.519, 7.974], [6.146, 2.098, 11.953], [10.311, 8.581, 6.382], [8.949, 4.845, 6.133], [3.718, 6.763, 8.839], [1.558, 6.683, 12.753], [7.562, 8.071, 12.451], [8.534, 4.509, 9.0], [4.581, 0.814, 9.58], [1.906, 10.106, 6.835], [2.13, 1.106, 6.259], [8.838, 1.307, 11.316], [5.07, 1.144, 6.474], [5.334, 5.141, 7.491], [3.474, 9.029, 11.515], [4.84, 8.397, 12.107], [5.773, 1.363, 10.55], [7.966, 5.897, 9.559], [7.746, 10.481, 5.861], [3.649, 1.097, 5.675], [9.071, 6.394, 5.627], [5.238, 4.885, 10.032], [5.376, 3.475, 12.216], [9.815, 1.931, 7.36], [0.899, 1.515, 5.26], [5.909, 1.217, 13.332], [9.45, 4.824, 7.69], [9.256, 0.728, 8.299], [8.181, 7.773, 7.787], [7.981, 8.925, 5.421], [3.403, 5.15, 11.866], [7.73, 2.317, 11.895], [8.751, 1.072, 5.144], [1.234, 8.196, 13.177], [6.476, 7.857, 10.083], [1.051, 2.937, 9.678], [9.921, 9.253, 18.925], [7.035, 9.134, 24.427], [5.411, 7.88, 18.889], [8.785, 6.55, 23.328], [5.282, 1.299, 23.326], [3.426, 5.112, 20.739], [5.282, 6.548, 23.329], [8.84, 6.316, 21.221], [7.136, 5.076, 20.824], [7.874, 0.769, 18.872], [8.853, 2.474, 19.403], [7.71, 8.846, 15.957], [1.781, 10.429, 24.797], [8.775, 1.139, 21.178], [0.038, 5.142, 22.849], [1.797, 6.353, 21.152], [0.034, 9.137, 24.428], [1.782, 6.549, 23.333], [0.03, 10.391, 22.844], [1.728, 0.974, 21.219], [1.72, 3.771, 21.016], [3.531, 10.386, 22.842], [0.034, 3.885, 24.43], [7.034, 2.412, 23.038], [1.781, 2.735, 24.854], [6.972, 6.499, 19.471], [8.774, 7.622, 19.591], [3.022, 0.92, 19.141], [4.134, 3.275, 20.053], [8.784, 7.986, 24.855], [10.477, 3.748, 18.956], [5.282, 10.427, 24.799], [7.167, 10.252, 20.569], [0.034, 7.667, 23.038], [8.861, 3.88, 20.858], [7.883, 6.263, 15.483], [8.781, 10.428, 24.802], [3.408, 10.087, 20.51], [8.784, 1.299, 23.328], [3.534, 9.135, 24.426], [10.47, 10.269, 20.674], [1.783, 7.989, 24.856], [5.344, 9.188, 20.598], [8.651, 7.27, 17.521], [7.035, 10.385, 22.842], [3.532, 7.661, 23.04], [1.69, 8.976, 20.463], [0.051, 1.279, 19.27], [3.636, 8.954, 18.671], [8.669, 9.936, 17.4], [0.033, 2.419, 23.035], [1.706, 2.419, 19.54], [0.016, 6.546, 19.246], [7.034, 7.662, 23.039], [8.78, 5.177, 24.8], [2.033, 7.449, 19.122], [8.715, 9.049, 21.091], [10.398, 9.616, 16.344], [5.283, 2.735, 24.852], [3.529, 5.134, 22.846], [0.114, 5.026, 20.654], [5.285, 5.702, 21.323], [7.031, 5.136, 22.844], [3.532, 2.412, 23.039], [5.281, 5.176, 24.802], [3.532, 3.884, 24.43], [8.785, 2.736, 24.855], [1.78, 1.301, 23.324], [1.456, 7.835, 17.211], [5.284, 7.986, 24.853], [7.033, 3.883, 24.428], [1.783, 5.178, 24.809], [6.993, 2.614, 15.197], [8.328, 2.586, 16.07], [6.643, 3.242, 19.95], [7.233, 8.976, 18.874], [4.482, 2.369, 15.073], [1.078, 8.076, 14.794], [2.43, 2.964, 17.654], [6.087, 7.327, 17.035], [5.355, 2.385, 19.763], [3.739, 0.938, 16.879], [9.337, 3.423, 15.337], [1.211, 8.901, 16.12], [5.84, 0.406, 15.733], [4.081, 4.842, 17.095], [5.766, 1.622, 14.85], [5.4, 1.282, 20.912], [2.23, 5.152, 18.802], [9.874, 5.217, 16.794], [8.708, 1.134, 16.28], [3.896, 6.711, 19.562], [2.676, 4.523, 17.38], [2.352, 9.862, 15.957], [5.393, 1.764, 18.415], [7.5, 7.383, 16.401], [8.166, 3.251, 17.482], [1.585, 4.96, 16.4]]}, "structure_after_r2SCAN": {"cell_angstrom": [10.5, 10.5, 30.0], "elements": "Si O Si Si Si O O O O Si O O Si O O O O O Si O O Si O O Si Si O Si O Si O O O O Si O O Si O Si O O O Si Si O Si Si Si O Si O O O Si O O O O O O O O Si O O O O O Si O O O Hf Hf Hf Hf Hf Hf O Hf O Hf O O O O O Hf Hf O O O O Hf O O O Hf O O O O O Hf O O O O Hf Hf Hf Hf O O O O O O O O Hf O Hf O O O Hf O O O O Hf O O O O Hf O Hf O O Hf O O P O O O O O O P Pr O P O O P O O Pr O O P O O P O O", "tags": "11110110001110111110001100100110001001000111100100111100011001000011011112122121111121212221122221111212121121221211221111211221112211222222122211111111111111111111111111", "positions_angstrom": [[8.943, 8.751, 11.777], [8.743, 10.331, 11.926], [6.228, 7.6, 11.706], [2.287, 7.246, 9.401], [8.864, 7.868, 6.302], [10.28, 2.009, 11.746], [1.554, 6.056, 10.223], [5.533, 2.681, 6.64], [7.373, 4.471, 6.0], [2.384, 2.802, 8.855], [2.484, 9.341, 12.752], [9.312, 3.936, 10.27], [5.013, 4.904, 11.622], [10.433, 10.126, 8.531], [4.219, 10.182, 10.563], [8.761, 1.229, 9.724], [9.03, 8.255, 10.227], [3.338, 1.814, 9.655], [7.896, 7.48, 9.354], [9.747, 3.645, 5.351], [7.304, 3.575, 8.444], [9.928, 2.061, 5.731], [5.969, 6.073, 12.166], [10.358, 8.441, 12.46], [4.35, 5.27, 8.76], [6.373, 3.944, 7.15], [2.562, 8.35, 10.51], [0.784, 9.171, 7.519], [3.167, 4.187, 8.641], [1.908, 5.579, 11.753], [0.861, 4.376, 12.006], [6.188, 0.344, 5.621], [8.029, 0.079, 7.466], [1.421, 7.861, 8.204], [0.157, 3.372, 10.962], [2.064, 2.247, 7.392], [4.922, 0.519, 7.974], [6.136, 2.093, 11.838], [10.311, 8.581, 6.382], [8.949, 4.845, 6.133], [3.718, 6.763, 8.839], [1.768, 6.756, 12.833], [7.612, 8.07, 12.426], [8.53, 4.513, 8.999], [4.614, 0.859, 9.556], [1.906, 10.106, 6.835], [2.13, 1.106, 6.259], [8.889, 1.299, 11.336], [5.07, 1.144, 6.474], [5.334, 5.141, 7.491], [3.56, 9.09, 11.528], [4.847, 8.331, 12.137], [5.84, 1.588, 10.329], [7.951, 5.897, 9.553], [7.746, 10.481, 5.861], [3.649, 1.097, 5.675], [9.071, 6.394, 5.627], [5.24, 4.892, 10.03], [5.462, 3.489, 12.212], [9.815, 1.931, 7.36], [0.899, 1.515, 5.26], [5.615, 1.042, 13.007], [9.45, 4.824, 7.69], [9.256, 0.728, 8.299], [8.181, 7.773, 7.787], [7.981, 8.925, 5.421], [3.434, 5.089, 11.879], [7.723, 2.208, 11.965], [8.751, 1.072, 5.144], [1.3, 8.263, 13.149], [6.475, 7.865, 10.086], [1.075, 2.998, 9.711], [9.099, 9.032, 18.65], [6.24, 8.873, 24.182], [4.612, 7.646, 18.685], [7.99, 6.289, 23.083], [4.487, 1.037, 23.081], [2.64, 4.834, 20.483], [4.487, 6.287, 23.084], [8.042, 6.062, 20.977], [6.336, 4.822, 20.594], [7.061, 0.53, 18.618], [8.032, 2.23, 19.186], [6.819, 8.568, 15.76], [0.986, 10.168, 24.552], [7.961, 0.887, 20.94], [-0.758, 4.88, 22.604], [1.023, 6.091, 20.884], [-0.761, 8.876, 24.183], [0.987, 6.287, 23.088], [-0.765, 10.13, 22.599], [0.938, 0.724, 20.958], [0.918, 3.524, 20.735], [2.736, 10.125, 22.597], [-0.761, 3.624, 24.185], [6.239, 2.15, 22.793], [0.986, 2.474, 24.608], [6.164, 6.279, 19.282], [7.975, 7.374, 19.348], [2.29, 0.738, 18.848], [3.338, 3.037, 19.745], [7.99, 7.725, 24.61], [9.612, 3.555, 18.738], [4.487, 10.166, 24.554], [6.38, 10.004, 20.315], [-0.761, 7.406, 22.793], [8.047, 3.618, 20.668], [7.044, 5.985, 15.267], [7.986, 10.166, 24.558], [2.613, 9.885, 20.216], [7.989, 1.038, 23.083], [2.739, 8.873, 24.181], [9.673, 10.001, 20.422], [0.988, 7.727, 24.612], [4.561, 8.963, 20.375], [7.811, 6.983, 17.296], [6.24, 10.123, 22.597], [2.737, 7.4, 22.796], [0.867, 8.746, 20.232], [-0.781, 1.037, 19.05], [2.817, 8.659, 18.548], [7.861, 9.674, 17.127], [-0.762, 2.158, 22.79], [0.874, 2.127, 19.3], [-0.78, 6.306, 19.005], [6.239, 7.4, 22.794], [7.985, 4.916, 24.555], [1.272, 7.195, 18.923], [7.933, 8.794, 20.841], [9.518, 9.161, 15.943], [4.488, 2.474, 24.607], [2.734, 4.873, 22.601], [-0.707, 4.774, 20.416], [4.486, 5.436, 21.094], [6.236, 4.874, 22.599], [2.737, 2.151, 22.794], [4.486, 4.915, 24.557], [2.737, 3.622, 24.185], [7.99, 2.474, 24.61], [0.985, 1.039, 23.079], [0.703, 7.719, 17.066], [4.488, 7.725, 24.608], [6.238, 3.622, 24.183], [0.988, 4.917, 24.564], [6.27, 2.437, 15.008], [7.604, 2.359, 15.855], [5.843, 3.01, 19.688], [6.439, 8.731, 18.629], [3.833, 2.182, 14.408], [1.065, 8.333, 14.743], [1.227, 2.695, 17.329], [5.243, 7.013, 16.833], [4.562, 2.149, 19.469], [2.981, 1.236, 16.481], [8.643, 3.178, 15.147], [0.506, 8.895, 16.085], [5.025, 0.256, 15.392], [3.191, 4.022, 16.694], [5.125, 1.424, 14.459], [4.606, 1.049, 20.611], [1.476, 4.908, 18.469], [9.04, 4.982, 16.612], [7.965, 0.898, 16.054], [3.152, 6.373, 19.26], [1.742, 4.199, 17.067], [1.298, 10.135, 16.413], [4.628, 1.568, 18.103], [6.648, 7.096, 16.189], [7.404, 3.029, 17.255], [0.764, 4.855, 16.094]]}, "notes_on_the_results": {"known_limit": "Where our DFT code holds a lanthanide's 4f shell in the core, it uses pslibrary's PAW files with an added f projector. That projector was set by agreement with VASP, so a repeat in VASP isn't wholly independent. "}, "run_times": ["melt and quench of 2 cells with the learned potential PET-MAD, 64 runs (170 atoms): 2,153 to 7,219 s each on 4 vCPUs (AMD EPYC, Intel Xeon).", "r²SCAN relaxation in our DFT code, 128 runs (170 atoms): 154 to 1,458 s each on 16 vCPUs (AMD EPYC, Intel Xeon).", "HSE06 single point in our DFT code, 4 runs (170 atoms): 589 to 889 s each on 16 vCPUs (AMD EPYC, Intel Xeon)."]}